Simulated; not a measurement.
{"formula": "MnN2O2", "space_group": "P2_1/m", "property": "effective masses", "method": {"name": "r²SCAN+rVV10 without spin–orbit coupling or phonons, as the bare bands' conductivity masses, averaged over each edge's carriers at 300 K", "program": "The DFT code and BoltzTraP2 26.3.1"}, "notes": ["The layers lie in the ab plane.", "A carrier's mass is the harmonic mean over directions.", "The distance to the next band is the least at one k-point, among the states within 0.1 eV of the edge.", "The moments are held in their order, which a real crystal may have lost at 300 K. Another order, even of nearly the same energy, can halve or double a heavy mass.", "Values are capped at 50 mₑ. A heavier mass is only rough, and the interpolation's noise can make it far too light.", "The remaining notes are on the crystal's structure and ground state.", "Without a U, the gap in r²SCAN+rVV10 of a compound with moments on an open d shell can be several times too narrow.", "r²SCAN+rVV10 can choose the wrong magnetic order, or give one to a crystal that really has none."], "caution": "Some of these results are doubtful; see the notes after them.", "values": {"electron_mass_mₑ": 10, "electron_masses_by_direction_mₑ": {"along b": 4.5, "along a": 15, "along c": "over 50"}, "electron_mass_within_layers_mₑ": 7.0, "electron_density_of_states_mass_mₑ": 12, "effective_density_of_conduction_states_at_300_K_per_cm3": 1.1e+21, "distance_to_the_next_conduction_band_of_its_spin_eV": 0.0, "hole_mass_mₑ": 9.4, "hole_masses_by_direction_mₑ": {"along b": 3.9, "along a": 16, "along c": "over 50"}, "hole_mass_within_layers_mₑ": 6.2, "hole_density_of_states_mass_mₑ": 7.1, "effective_density_of_valence_states_at_300_K_per_cm3": 4.8e+20, "distance_to_the_next_valence_band_of_its_spin_eV": 0.15}, "structure": {"cell": {"a": 4.908, "b": 2.889, "c": 10.897, "beta": 91.15}, "sites": [["Mn", "2e", 0.2502, 0.25, 0.0006], ["N", "2e", 0.2474, 0.25, 0.4358], ["N", "2e", 0.2506, 0.25, 0.3356], ["O", "2e", 0.5895, 0.25, 0.0864], ["O", "2e", 0.913, 0.25, 0.9133]], "relaxed_in": "r²SCAN+rVV10", "starting_structure": "a calculated one from the Alexandria database"}, "ground_state": {"method": "r²SCAN+rVV10", "program": "dft", "energy_above_hull_meV_per_atom": 96, "magnetic_order": "antiferromagnetic", "kind_of_order_is_decided_in_this_method": false}, "notes_on_the_results": {"notes": ["Electrons: 4.52 mₑ along b, 15.4 along a and over 1000 along c, with a harmonic mean of 10.4. Within the layers the mass runs from 4.52 mₑ along b to 15.4 along a, with a harmonic mean of 6.99. Their density-of-states mass, with all bands and valleys, is 12.4 mₑ. At the edge's own wavevector, the next band of its spin lies 0.07 eV higher. Among the states within 0.1 eV of the edge, that vertical distance falls to zero.", "Holes: 3.92 mₑ along b, 15.5 along a and 3900 along c, with a harmonic mean of 9.37. Within the layers the mass runs from 3.92 mₑ along b to 15.5 along a, with a harmonic mean of 6.25. Their density-of-states mass, with all bands and valleys, is 7.11 mₑ. At the edge's own wavevector, the next band of its spin lies 0.46 eV lower. Among the states within 0.1 eV of the edge, that vertical distance falls to about 0.15 eV.", "The magnetic cell is twice as large as the crystal's primitive cell. That folds the bands, so the next band can be the same one, brought from another wavevector.", "The remaining notes are on the crystal's structure and ground state.", "The crystal's relaxation began in space group C2/m with 5 atoms in the primitive cell, and didn't keep that symmetry.", "The magnetic order is undecided, since the lowest states are too close to rank with confidence.", "The gap depends on the order: in r²SCAN+rVV10 and on the same k-points, another state, with a net moment of 3.0 μB per formula unit, has a gap that is 0.35 eV narrower."], "on_the_method": {"known_error": "We have no test on magnets or on bands as narrow as its electrons' and holes', whose masses depend strongly on the functional, and whose real carriers often hop as small polarons."}}, "run_times": {"this_property": ["r²SCAN+rVV10 single point with band energies, 6 runs (20 atoms, 192 k-points, spin-polarised): from 15 s (bands at 1 k-point) to 65 s (bands at 320 k-points) on 16 vCPUs (AMD EPYC), summing to 4.3 min.", "BoltzTraP2, band interpolation and Boltzmann transport (20 atoms, 16 bands, 565 irreducible k-points): 9 s on 4 vCPUs (AMD EPYC).", "Together these used 70 vCPU-minutes."]}}